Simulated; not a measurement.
{"formula": "CaLa2Al2", "space_group": "Cmmm", "property": "magnetic moments under pressure", "method": {"name": "r²SCAN, from cells of slightly less and more volume with the shape and atoms relaxed, at 0 K", "program": "dft", "known_error": "In our tests of r²SCAN on three strongly magnetic metals, the net moment's fall with pressure was within 12% of the measured one in two of them, but three times too small in YFe₂, and in 29 crystals whose d ln m/d ln V was 1 or more, another meta-GGA found no magnetic order in half, and typically differed by a factor of two in the rest."}, "notes": ["The remaining notes are on the crystal's structure and ground state.", "r²SCAN can give a metal moments that are too large, or that the real one lacks, and can choose the wrong order."], "caution": "Some of these results are doubtful; see the notes after them.", "values": {"log_moment_slope_with_log_volume": null, "hydrostatic_bulk_modulus_GPa": null}, "structure": {"cell": {"a": 4.35, "b": 16.235, "c": 4.615}, "sites": [["Ca", "2a", 0, 0, 0], ["La", "4j", 0, 0.3529, 0.5], ["Al", "4i", 0, 0.2037, 0]], "relaxed_in": "r²SCAN", "starting_structure": "a calculated one from the Alexandria database"}, "ground_state": {"method": "r²SCAN", "program": "dft", "energy_above_hull_meV_per_atom": 66, "magnetic_order": "ferromagnetic", "kind_of_order_is_decided_in_this_method": false}, "notes_on_the_results": {"notes": ["Under pressure the energy jumps in a strained cell, as it does where the electrons end in another state, so the numbers that follow may be far off, and don't count as results. With 2% less and more volume (steps of 0.02 in ln V), and the shape and atoms relaxed, in the same magnetic order, the pressure changes by +0.70 and −0.53 GPa, which is a bulk modulus of 30.8 GPa. Each 1% of volume changes a by 0.21%, b by 0.48% and c by 0.31%. The integral of the spin density's size, which is 0.28 μB per atom, changes by +1.26% when squeezed and by −12.23% when stretched. Those make no single slope, as where the spin state changes. The squeezed side alone gives a d ln m/d ln V of −0.63 and the stretched side −6.12, and neither counts as a result.", "Its elastic constants didn't settle whether the structure is mechanically stable, and these results are for it with its symmetry kept."]}, "run_times": {"this_property": ["r²SCAN relaxation in a fixed cell, 12 runs (5 atoms, 540 k-points, spin-polarised): from 38 s (3 steps) to 96 s (5 steps) on 16 vCPUs (Intel Xeon), summing to 13 min."]}}